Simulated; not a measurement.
{"formula": "CuSbF5", "space_group": "C2/c", "property": "relaxed structure and formation energy", "method": {"name": "r²SCAN+U+rVV10 (U = 3 eV on Cu)", "program": "dft", "known_error": "On oxides, oxysalts and halides of mono- and divalent Cu in our tests, each left out of the fit of its elements' energies, it missed measured formation enthalpies by 0.02 eV per atom on average. Its competing phases and elements may have used any of our builds. Put on one zero, their energies agreed within 0.13 meV per atom in nine of ten, but about one magnetic run in fifty ended in another state."}, "notes": ["The values with spin–orbit coupling rest on a further run, with no atom moved and the spins started along c. All the others leave it out.", "The hull is built from a list of measured and predicted phases of these elements, in the same method. Most of those were relaxed by a learned potential and then loosely by DFT, which in a few left the potential's cell as it was.", "The energies of the metals with a U, and of O₂, F₂ and Cl₂, each have a shift that is fitted to measured formation enthalpies.", "A label such as F1 counts that element's sites, in the structure's order.", "The formation energy is relative to Cu's fitted energy, rhombohedral Sb and F₂'s fitted energy.", "Our list of phases has no other structure of this formula, so none was compared.", "In our tests on five chlorides and bromides, the gap in r²SCAN with a U was up to 1.5 eV too narrow. We have tested no fluoride, whose gap may be several eV too narrow.", "r²SCAN+U+rVV10 can choose the wrong magnetic order, or give one to a crystal that really has none."], "caution": "Some of these results are doubtful; see the notes after them.", "structure": {"cell": {"a": 7.798, "b": 7.069, "c": 7.483, "beta": 107.49}, "sites": [["Cu", "4a", 0, 0, 0], ["Sb", "4e", 0, 0.4894, 0.25], ["F", "4e", 0, 0.0527, 0.25], ["F", "8f", -0.068, 0.3163, 0.9039], ["F", "8f", 0.2481, -0.0648, 0.5677]], "relaxed_in": "r²SCAN+U+rVV10 (U = 3 eV on Cu)", "before_relaxation": {"source": "a calculated one from the Alexandria database", "space_group": "C2/c", "cell": {"a": 8.911, "b": 7.398, "c": 7.44, "beta": 114.94}, "sites": [["Cu", "4a", 0, 0, 0], ["Sb", "4e", 0, 0.4625, 0.25], ["F", "4e", 0, 0.0786, 0.25], ["F", "8f", 0.0035, 0.3328, 0.9338], ["F", "8f", 0.2388, 0.0092, 0.6231]]}}, "values": {"formation_energy_eV_per_atom": -2.182, "energy_above_hull_meV_per_atom": 46, "band_gap_eV": 2.87, "gap_is_direct": false, "least_direct_gap_eV": 2.95, "density_g_per_cm3": 4.73, "volume_Å3_per_atom": 14.05, "magnetic_order": "antiferromagnetic", "kind_of_order_is_decided_in_this_method": true, "net_moment_μB_per_formula_unit": 0.0, "formation_energy_with_spin_orbit_eV_per_atom": -2.176, "band_gap_with_spin_orbit_eV": 2.86, "dimensions_of_bonding": 3, "is_polar": false, "nearest_neighbours_Å": {"Cu–F": 1.9, "Sb–F": 1.96}, "neighbours": {"Cu": "6 F (2 at 1.90, 2 at 1.91 and 2 at 2.36 Å) [CuF₆ octahedron, uneven bonds]", "Sb": "6 F (2 at 1.96, 2 at 2.10 and 2 at 2.77 Å) [1 more F at 3.09 Å]", "F1": "2 Cu at 1.91 Å (157° apart)", "F2": "2 Sb at 1.96 and 2.77 Å and 1 Cu at 2.36 Å", "F3": "1 Cu at 1.90 Å and 1 Sb at 2.10 Å (Cu–F–Sb 142°)"}, "shortest_distances_of_other_pairs_Å": {"Cu–Cu": 3.74, "Sb–Sb": 3.74, "Cu–Sb": 3.78}, "lowest_mixture_of_other_formulas": [{"formula": "SbF3", "space_group": "Ama2", "share_of_atoms": 0.571, "formation_energy_eV_per_atom": -2.488, "structure_is_from": "the Materials Project"}, {"formula": "CuF2", "space_group": "P2_1/c", "share_of_atoms": 0.429, "formation_energy_eV_per_atom": -1.88, "structure_is_from": "the Materials Project"}], "energy_above_that_mixture_meV_per_atom": 46}, "notes_on_the_results": {"notes": ["DFT reaches this structure both by itself and after a learned potential has taken the relaxation's first steps. No distortion of lower symmetry was looked for, except any that an order of spins or orbitals brings, so the crystal may be unstable against one.", "The crystal's relaxation moved far from the starting structure.", "Through its 6 F, Cu shares corners with 2 Cu (Cu–F–Cu 157°) and 6 Sb. Through its 6 F, Sb shares edges with 2 Sb, and corners with 6 Cu.", "Occupations of the d shells' natural orbitals, out of 1 for each spin, with U = 3 eV on Cu: Cu, majority 1.00 × 2, 0.99 × 3 and minority 1.00 × 2, 0.99 × 2, 0.21.", "The electrons with a U may settle in several states, and this is the lowest that a search found in this cell.", "The band gap is indirect, from the zone-boundary point k = (1, 0, 0) to a point near k = (0.03, 0.1, −0.33). The least direct gap lies at the zone-boundary point k = (1, 0, 0). Here k is in the reciprocal axes of the conventional cell."]}, "run_times": {"relaxation_and_ground_state": ["The learned potential PET-MAD, first guess at the structure, which DFT may not use (14 atoms): 17 s on 4 vCPUs (Intel Xeon).", "r²SCAN+U+rVV10 single point, 10 runs (14 atoms): from 9 s (48 k-points, light settings) to 19 s (50 k-points, spin-polarised, light settings) on 4 vCPUs (AMD EPYC), summing to 2.5 min.", "r²SCAN+U+rVV10 single point, 16 runs (spin-polarised, light settings): from 8 s (28 atoms, 24 k-points) to 38 s (28 atoms, 72 k-points) on 16 vCPUs (AMD EPYC), summing to 3.9 min.", "r²SCAN+U+rVV10 search for the lowest filling of the orbitals, 3 runs (14 atoms, 12 k-points, spin-polarised, light settings): 24 to 51 s each on 4 vCPUs (AMD EPYC), summing to 2.0 min.", "r²SCAN+U+rVV10 relaxation, 5 runs (14 atoms, spin-polarised): from 11 s (36 k-points, 2 steps) to 57 s (192 k-points, 7 steps) on 16 vCPUs (AMD EPYC), summing to 2.0 min.", "r²SCAN+U+rVV10 single point with band energies, 3 runs (14 atoms, spin-polarised): from 10 s (36 k-points, bands at 19 k-points) to 27 s (192 k-points, bands at 190 k-points) on 16 vCPUs (AMD EPYC), summing to 60 s.", "r²SCAN+U+rVV10+SOC single point with band energies (14 atoms, 36 k-points, bands at 19 k-points): 15 s on 16 vCPUs (AMD EPYC).", "Together these used 2.2 vCPU-hours."]}}